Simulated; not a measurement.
{"formula": "Tb2PtAl6Si4", "space_group": "R-3m", "property": "optical response and colour of a metal", "method": {"name": "r²SCAN", "program": "our DFT code", "known_error": "In our tests on 21 metals, its reflectance near 633 nm missed the measured one by 4 percentage points in the median, but by 19 to 28 in copper, TiN and AuAl₂, and in an earlier test by 38 in VN."}, "notes": ["The spectrum is that of independent particles, without local fields or spin–orbit coupling. The free electrons' damping isn't calculated, but taken as 0.1 eV. The transitions between bands are smeared by 0.1 eV, and their lifetimes, which would smooth peaks and dips, are left out.", "A reflectance is a flat surface's at normal incidence, and the colour is that of its mirror reflection in daylight. They and ε are means over polarisations. The film is free-standing and has that mean ε, and the sunlight is AM1.5G. The sphere is far smaller than the wavelength, and a value for a range is a mean over photon energy. The dip is the lowest clear local minimum from 390 to 750 nm, and its place is only rough.", "The 4f electrons of Tb are held in the core, so every transition from or to them is missing.", "The lowest plasmon is taken as the first energy at which ε₁ rises through zero with an ε₂ under 2, or under 5 if that zero is sharp. The strongest peak of energy loss can lie far higher. Over 8 eV ε₁ often grazes zero, so the plasmon can be many eV wide, and another zero could have counted. Its energy hasn't been tested against measurement.", "The remaining notes are on the crystal's structure and ground state.", "Tb is calculated as trivalent, with its 4f electrons held in the core, so their moment and levels are left out. Its PAW file is pslibrary's, regenerated with an added f projector that was set by agreement with VASP.", "The ground state's values with spin–orbit coupling are our DFT code's without it, plus the changes that VASP finds in r²SCAN, since our DFT code can't add it with our PAW files that hold 4f electrons in the core."], "values": {"unscreened_plasma_energy_of_free_electrons_eV": 3.99, "least_unscreened_plasma_energy_over_polarisations_eV": 2.04, "polarisation_of_plasmon_and_onset": "across c", "lowest_plasmon_eV": 16.09, "interband_onset_eV": null, "reflectance_percent": {"450 nm": 45, "550 nm": 53, "633 nm": 54, "650 nm": 53}, "permittivity_at_633_nm": {"ε1": 7.1, "ε2": 25}, "dip_in_reflectance": {"wavelength_nm": 460, "reflectance_percent": 44}, "interband_ε2": {"0.5 eV": 15, "0.75 eV": 17, "1 eV": 21, "1.25 eV": 18, "1.5 eV": 17, "2 eV": 25, "3 eV": 17, "5 eV": 12}, "colour_CIELAB": {"L*": 78, "a*": 1, "b*": 7, "C*": 7}, "sunlight_absorbed_by_an_opaque_piece_percent": 48, "daylight_through_a_10_nm_film_percent": 23, "width_of_hyperbolic_range_eV": 0.07, "absorption_of_a_small_sphere_in_water_um2_per_um3": {"400 to 700 nm": 13, "700 to 1350 nm": 5.5}, "mean_interband_ε2_from_800_to_2500_nm": 18}, "structure": {"cell": {"a": 4.15, "c": 50.931}, "sites": [["Tb", "6c", 0, 0, 0.4336], ["Pt", "3a", 0, 0, 0], ["Al", "6c", 0, 0, 0.0496], ["Al", "6c", 0, 0, 0.1848], ["Al", "6c", 0, 0, 0.3183], ["Si", "6c", 0, 0, 0.1352], ["Si", "6c", 0, 0, 0.2665]], "relaxed_in": "r²SCAN", "starting_structure": "a measured one from the Crystallography Open Database"}, "ground_state": {"method": "r²SCAN", "program": "our DFT code", "energy_above_hull_meV_per_atom": 0, "magnetic_order_without_4f_moments": "none"}, "notes_on_the_results": {"notes": ["The free electrons' plasma energy is 3.99 eV (4.7 across c and 2.0 along c). The plasmon is given for light polarised across c, where the crystal conducts best. That polarisation's ε₁ first rises through zero at 1.20 eV, but with an ε₂ of 18 that is too damped to count as a plasmon. The lowest zero that is sharp, or has little loss, is the plasmon at 16.09 eV.", "Up to 8 eV, the mean ε₂ of the transitions between bands has local peaks of 22 at 1.1 eV, 25 at 2.0 eV, 18 at 2.9 eV and 17 at 4.1 eV. For light polarised across c, the ε₂ of the transitions between bands is already over 1 at 0.3 eV, the lowest energy that is looked at, so no onset is given. A clear window, in which it stays under 1 just above the plasmon, is looked for only where the plasmon lies under 5 eV.", "At 633 nm, depending on the polarisation, it reflects 56% across c and 51% along c, a contrast of 4 points by the unrounded values.", "The absorption of a small sphere of it in water has no strong, clear peak between 0.5 and 5 eV, but rises to 42 μm² per μm³ by 5 eV. The sphere's plasmon needs ε₁ near −3.5 and a small ε₂.", "From 0.45 eV to 0.52 eV the crystal is hyperbolic: ε₁ is negative for one polarisation and positive for another, and in both larger in size than ε₂. The loss matters least at 0.48 eV, where ε is −67 + 32i across c and 22 + 20i along c. Its lower end is set by the positive ε₁, and just beyond it ε is 18 + 18i along c. Its upper end is set by the positive ε₁, and just beyond it ε is 23 + 23i along c."]}, "run_times": {"this_property": ["Our DFT code, r²SCAN single point with independent-particle optics (13 atoms, 242 k-points, 89 empty bands): 17 min on 4 vCPUs (AMD EPYC)."]}}